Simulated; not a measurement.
{"formula": "Tb4Si2O7S3", "space_group": "I4_1/amd", "property": "effective masses", "method": {"name": "r²SCAN without spin–orbit coupling or phonons, as the bare bands' conductivity masses, averaged over each edge's carriers at 300 K", "program": "Our DFT code and BoltzTraP2 26.3.1"}, "notes": ["A carrier's mass is the harmonic mean over directions.", "The distance to the next band is the least at one k-point, among the states within 0.1 eV of the edge.", "A density-of-states mass gives the effective density of states at 300 K, and can lie under the conductivity mass where a band isn't parabolic.", "Real 4f levels, which are left out, can lie within the gap, and then take the place of a band edge.", "The remaining notes are on the crystal's structure and ground state.", "Tb is calculated as trivalent, with its 4f electrons held in the core, so their moment and levels are left out. Its PAW file is pslibrary's, regenerated with an added f projector that was set by agreement with VASP.", "Tb's filled 4f level can really lie above the anions' bands, and narrow the gap greatly.", "The gap in r²SCAN is usually too narrow, unless a real 4f level lies inside it."], "caution": "Some of these results are doubtful; see the notes after them.", "structure": {"origin_choice": 2, "cell": {"a": 11.689, "c": 13.694}, "sites": [["Tb", "16g", 0.1721, 0.4221, 0.875], ["Tb", "16h", 0, 0.0133, 0.3411], ["Si", "16h", 0, 0.1248, 0.0963], ["O", "8e", 0, 0.25, 0.148], ["O", "16h", 0, 0.0181, 0.1739], ["O", "32i", 0.1222, 0.1088, 0.0418], ["S", "4a", 0, 0.75, 0.125], ["S", "4b", 0, 0.25, 0.375], ["S", "16f", 0.3532, 0, 0]], "relaxed_in": "r²SCAN", "starting_structure": "a measured one from the Crystallography Open Database"}, "values": {"electron_mass_mₑ": 1.6, "electron_masses_by_direction_mₑ": {"in the ab plane": 2.2, "along c": 1.0}, "electron_density_of_states_mass_mₑ": 1.8, "effective_density_of_conduction_states_at_300_K_per_cm3": 5.9e+19, "conduction_bottom_at": "Γ", "distance_to_the_next_conduction_band_eV": 0.19, "hole_mass_mₑ": 5.0, "hole_masses_by_direction_mₑ": {"in the ab plane": 6.3, "along c": 3.6}, "hole_density_of_states_mass_mₑ": 3.5, "effective_density_of_valence_states_at_300_K_per_cm3": 1.6e+20, "valence_top_at": "Γ", "distance_to_the_next_valence_band_eV": 0.0}, "ground_state": {"method": "r²SCAN", "program": "our DFT code", "energy_above_hull_meV_per_atom": 0, "magnetic_order_without_4f_moments": "none"}, "notes_on_the_results": {"on_the_method": {"known_error": "We have no test on bands as narrow as its holes', whose masses depend strongly on the functional, and whose real carriers often hop as small polarons."}}, "run_times": {"this_property": ["Our DFT code, r²SCAN single point with band energies, 5 runs (64 atoms, 16 k-points): from 23 s (bands at 12 k-points) to 4.3 min (bands at 320 k-points) on 16 vCPUs (AMD EPYC), summing to 9.5 min.", "BoltzTraP2, band interpolation and Boltzmann transport (64 atoms, 8 bands, 115 irreducible k-points): 3 s on 4 vCPUs (AMD EPYC).", "Together these used 2.5 vCPU-hours."]}}